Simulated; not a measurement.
{"formula": "SrZrV2O8", "space_group": "P-3m1", "property": "relaxed structure and formation energy", "method": {"name": "r²SCAN", "program": "dft", "known_error": "On oxides and halides in our tests, it missed measured formation enthalpies by 0.07 eV per atom and volumes by 1% on average. Its competing phases and elements may have used any of our builds. Put on one zero, their energies agreed within 0.13 meV per atom in nine of ten, but about one magnetic run in fifty ended in another state."}, "notes": ["A learned potential took the relaxation's first steps, and DFT finished it. No distortion of lower symmetry was looked for, except any that an order of spins or orbitals brings, so the crystal may be unstable against one.", "The hull is built from a list of measured and predicted phases of these elements, in the same method. Most of those were relaxed by a learned potential and then loosely by DFT, which in a few left the potential's cell as it was.", "In our tests the cohesive energies of 22 transition metals missed by 0.4 eV per atom on average, and a compound carries its elements' errors in proportion.", "A label such as O1 counts that element's sites, in the structure's order.", "Our list of phases has no other structure of this formula, so none was compared.", "In our tests on thirteen oxides of pentavalent V, the gap in r²SCAN was from 13% narrower than the measured one to 30% wider, and more often wider."], "values": {"formation_energy_eV_per_atom": -3.045, "energy_above_hull_meV_per_atom": 18, "cohesive_energy_eV_per_atom": 6.34, "band_gap_eV": 3.44, "gap_is_direct": true, "least_direct_gap_eV": 3.44, "density_g_per_cm3": 3.61, "volume_Å3_per_atom": 15.68, "magnetic_order": "none", "dimensions_of_bonding": 3, "is_polar": false, "nearest_neighbours_Å": {"V–O": 1.63, "Zr–O": 2.08, "Sr–O": 2.65}, "neighbours": {"Sr": "12 O (6 at 2.65 and 6 at 3.24 Å)", "Zr": "6 O at 2.08 Å [ZrO₆ octahedron, angles 83 to 97°]", "V": "4 O (1 at 1.63 and 3 at 1.73 Å) [VO₄ tetrahedron]", "O1": "1 V at 1.63 Å and 3 Sr at 3.24 Å", "O2": "1 V at 1.73 Å, 1 Zr at 2.08 Å (V–O–Zr 158°) and 1 Sr at 2.65 Å"}, "shortest_distances_of_other_pairs_Å": {"Sr–Zr": 3.45, "Sr–V": 3.6, "Zr–V": 3.74}, "lowest_mixture_of_other_formulas": [{"formula": "Sr2V2O7", "space_group": "P-1", "share_of_atoms": 0.458, "formation_energy_eV_per_atom": -3.033, "structure_is_from": "the Materials Project"}, {"formula": "ZrV2O7", "space_group": "Pa-3", "share_of_atoms": 0.417, "formation_energy_eV_per_atom": -2.892, "structure_is_from": "the Materials Project"}, {"formula": "ZrO2", "space_group": "P2_1/c", "share_of_atoms": 0.125, "formation_energy_eV_per_atom": -3.742, "structure_is_from": "the Materials Project"}], "energy_above_that_mixture_meV_per_atom": 18}, "structure": {"cell": {"a": 5.61, "c": 6.902}, "sites": [["Sr", "1a", 0, 0, 0], ["Zr", "1b", 0, 0, 0.5], ["V", "2d", "1/3", "2/3", 0.2285], ["O", "2d", "1/3", "2/3", 0.9921], ["O", "6i", 0.1637, 0.8363, 0.3062]], "relaxed_in": "r²SCAN", "before_relaxation": {"source": "a calculated one from the Alexandria database", "space_group": "P-3m1", "cell": {"a": 5.71, "c": 6.977}, "sites": [["Sr", "1a", 0, 0, 0], ["Zr", "1b", 0, 0, 0.5], ["V", "2d", "1/3", "2/3", 0.2295], ["O", "2d", "1/3", "2/3", 0.9913], ["O", "6i", 0.163, 0.837, 0.3064]]}}, "notes_on_the_results": {"notes": ["Through its 12 O, Sr shares faces with 2 Zr, and edges with 6 Sr and 6 V. Through its 6 O, Zr shares faces with 2 Sr, and corners with 6 V. Through its 4 O, V shares edges with 3 Sr, and corners with 3 Zr.", "The formation energy is relative to fcc Sr (ferromagnetic in r²SCAN, unlike the real metal; the moments lower that metal by about 8 meV per Sr atom), ω-Zr (lower in r²SCAN than its usual form), bcc V and O₂ molecules.", "No moments survive from a start with parallel spins.", "The band gap is direct, at Γ."]}, "run_times": {"relaxation_and_ground_state": ["The learned potential PET-OMat, first guess at the structure, which DFT may not use (12 atoms): 8 s on 4 vCPUs (Intel Xeon).", "r²SCAN single point, 2 runs (12 atoms): 11 s (4×4×4 k-mesh, spin-polarised) and 13 s (288 k-points) on 4 vCPUs (AMD EPYC).", "r²SCAN relaxation (12 atoms, 4×4×4 k-mesh, 6 steps): 13 s on 4 vCPUs (AMD EPYC).", "r²SCAN single point with band energies, 2 runs (12 atoms, 4×4×4 k-mesh): 6 s (bands at 7 k-points) and 10 s (bands at 38 k-points) on 4 vCPUs (AMD EPYC).", "Together these used 4.1 vCPU-minutes."]}}